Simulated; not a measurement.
{"formula": "Ni5RhPt6", "space_group": "Immm", "property": "Bader charges", "method": {"name": "r²SCAN, with Bader's analysis of the density", "program": "our DFT code", "known_error": "In our tests on over 100 crystals, our DFT code's and VASP's mean charges of an element differed by 0.01 e in the median, and by about 0.3 e at most, in perchlorates, where our DFT code's match a calculation with all the electrons."}, "notes": ["A Bader charge is not an oxidation state: in a salt it's usually smaller, and in an alloy it also counts how the atoms share the space.", "Our own script averages the atoms' charges, and gives any maximum of the density on a bond between two like atoms of a non-metal or metalloid to those atoms.", "Electrons between the atoms, as in an electride, count as an atom's unless the density has a maximum there.", "The values leave out spin–orbit coupling.", "The remaining notes are on the crystal's structure and ground state.", "The magnetic orders were compared without spin–orbit coupling, which is strong on Rh, and can change which is lowest.", "r²SCAN can give a metal moments that are too large, or that the real one lacks, and can choose the wrong order."], "values": {"mean_charges_e": {"Ni": 0.44, "Rh": 0.14, "Pt": -0.39}, "mean_basin_volumes_Å3": {"Ni": 9.9, "Rh": 13.6, "Pt": 16.3}}, "structure": {"cell": {"a": 3.828, "b": 7.315, "c": 11.48}, "sites": [["Ni", "2a", 0, 0, 0], ["Ni", "4i", 0, 0, 0.3385], ["Ni", "4j", 0.5, 0, 0.1711], ["Rh", "2d", 0.5, 0, 0.5], ["Pt", "4h", 0, 0.2624, 0.5], ["Pt", "8l", 0, 0.2428, 0.168]], "relaxed_in": "r²SCAN", "starting_structure": "a calculated one from the Alexandria database"}, "ground_state": {"method": "r²SCAN", "program": "our DFT code", "energy_above_hull_meV_per_atom": 8, "magnetic_order": "ferromagnetic"}, "run_times": {"this_property": ["Our DFT code, r²SCAN single point with Bader charges (12 atoms, 540 k-points, spin-polarised): 52 s on 16 vCPUs (AMD EPYC)."]}}